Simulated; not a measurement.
{"formula": "Mg2Pd3Sn3", "space_group": "P6_3/mcm", "property": "plasma frequency and Fermi velocity", "method": {"name": "r²SCAN", "program": "The DFT code and BoltzTraP2 26.3.1", "known_error": "In our tests on 28 metals, its plasma frequencies missed the measured ones by 13% in the median and were mostly too high, most of all in the magnets Fe and FeSn, at 1.7 and 2.6 times the measured."}, "notes": ["BoltzTraP2 interpolated the bands from 952 irreducible k-points. The sums over the Fermi surface are at 300 K, without spin–orbit coupling. The plasma frequency is Drude's, unscreened. All electrons are taken to have one mean free path λ, which isn't calculated. Correlations that make electrons heavier are left out.", "The remaining notes are on the crystal's structure and ground state.", "r²SCAN puts grey tin, the reference for Sn, about 0.1 eV per atom too far below white tin, the metal (against the real difference in Mehl et al., arXiv:2010.07168). So a metal's formation energy can be about 0.1 eV too high for each Sn atom, as our fit to measured intermetallics also finds, with a wide scatter. That changes its energy above the hull only where elemental Sn is a competing phase."], "values": {"plasma_frequency_eV": 5.11, "rms_fermi_velocity_1e5_m_per_s": 7.53, "resistivity_times_mean_free_path_1e-16_ohm_m2": 15.2, "lowest_plasma_frequency_eV": 4.87, "highest_plasma_frequency_eV": 5.23, "resistivity_times_mean_free_path_along_best_axis_1e-16_ohm_m2": 14.8, "resistivity_times_mean_free_path_along_worst_axis_1e-16_ohm_m2": 16.2}, "structure": {"cell": {"a": 7.927, "c": 5.771}, "sites": [["Mg", "4d", "1/3", "2/3", 0], ["Pd", "6g", 0.3778, 0, 0.25], ["Sn", "6g", 0.7181, 0, 0.25]], "relaxed_in": "r²SCAN", "starting_structure": "a calculated one from the Alexandria database"}, "ground_state": {"method": "r²SCAN", "program": "dft", "energy_above_hull_meV_per_atom": 103, "magnetic_order": "none"}, "notes_on_the_results": {"notes": ["The plasma frequency is 5.23 eV in the ab plane and 4.87 along c, with a root mean square of 5.11. On their own k-mesh, these sums have 0.35 states per eV and atom at the Fermi level.", "The resistivity times λ is 14.8 × 10⁻¹⁶ Ω m² in the ab plane and 16.2 along c, with a harmonic mean of 15.2."]}, "run_times": {"this_property": ["r²SCAN single point with band energies, 10 runs (16 atoms, 175 k-points): from 11 s (bands at 84 k-points) to 70 s (bands at 320 k-points) on 16 vCPUs (Intel Xeon), summing to 6.2 min.", "BoltzTraP2, band interpolation and Boltzmann transport, 5 runs (16 atoms, 8 bands): from 6 s (35 irreducible k-points) to 13 s (952 irreducible k-points) on 4 vCPUs (AMD EPYC), summing to 42 s.", "Together these used 1.7 vCPU-hours."]}}